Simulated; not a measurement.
{"formula": "Ni2O(PO4)", "space_group": "Pnma", "property": "band gap", "method": {"name": "HSE06, without phonons or spin–orbit coupling", "program": "dft", "known_error": "In our tests on 44 magnetic insulators of 3d metals, HSE06 missed the measured gap, mostly an edge of absorption, by 0.7 eV on average, and was usually too wide."}, "notes": ["HSE06 can hold up moments and open a false gap in a compound that is really a metal, as many with one d electron or a mixed valence are.", "The remaining notes are on the crystal's structure and ground state.", "r²SCAN+U can choose the wrong magnetic order, or give one to a crystal that really has none."], "caution": "The crystal's structure or ground state is in some doubt; see the notes after the results.", "values": {"band_gap_eV": 0.26, "gap_type": "direct", "valence_top_at": "Γ", "conduction_bottom_at": "Γ", "least_direct_gap_eV": 0.26, "sizes_of_the_largest_moments_within_atomic_spheres_μB": {"Ni": 1.66, "O": 0.13}}, "structure": {"cell": {"a": 7.066, "b": 6.257, "c": 7.472}, "sites": [["Ni", "4a", 0, 0, 0], ["Ni", "4c", 0.141, 0.25, 0.2765], ["P", "4c", 0.379, 0.25, 0.8616], ["O", "4c", 0.0525, 0.25, 0.5244], ["O", "4c", 0.1951, 0.25, 0.9766], ["O", "4c", 0.3977, 0.25, 0.36], ["O", "8d", 0.1321, 0.5557, 0.2336]], "relaxed_in": "r²SCAN+U (U = 2.4 eV on Ni)", "starting_structure": "a calculated one from the Materials Project"}, "ground_state": {"method": "r²SCAN+U", "program": "dft", "energy_above_hull_meV_per_atom": 47, "band_gap_eV": 0.0, "magnetic_order": "ferromagnetic"}, "notes_on_the_results": {"notes": ["Both edges belong to the majority spin.", "The remaining notes are on the crystal's structure and ground state.", "Another structure of this formula, one from the Materials Project in space group I4_1/amd, lies 14 meV per atom below the crystal.", "The gap depends on the magnetic order: on the k-points of the final runs in r²SCAN+U, an order with opposed spins at +6.3 meV per Ni has a gap of about 0.3 eV, where the given order has none.", "The crystal comes out as a metal with its U, which suits insulators: a U favours moments, and an order of charges or orbitals that would open a gap can be missed."]}, "run_times": {"this_property": ["HSE06 single point with band energies, 3 runs (32 atoms, 54 k-points, spin-polarised): from 81 s (bands at 4 k-points) to 5.0 min (bands at 16 k-points) on 32 vCPUs, summing to 11 min.", "PBEsol+U single point, 2 runs (32 atoms, 8 k-points, spin-polarised): 15 s each on 4 vCPUs (Intel Xeon).", "PBEsol+U search for the lowest filling of the orbitals (32 atoms, 8 k-points, spin-polarised, light settings): 33 s on 4 vCPUs (Intel Xeon).", "Together these used 6.1 vCPU-hours."]}}